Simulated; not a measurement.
{"formula": "Ca3Ir4Ge4", "space_group": "Immm", "property": "electric field gradients and quadrupole couplings", "method": {"name": "r²SCAN", "program": "dft", "known_error": "These runs use's own PAW data, which differ from the ground state's."}, "notes": ["The gradients are for atoms at rest. Vzz is the tensor's principal value of largest size. A coupling is the size of eQVzz/h, for the isotope's tabulated quadrupole moment Q (Stone, IAEA, INDC(NDS)-0833, 2021). A site's number counts its element's sites in the structure's order.", "Spin–orbit coupling is left out, which can move the gradients at and beside Ir. In our tests it moved some heavy elements' by next to nothing, and Bi's in Bi₂Se₃ by over half."], "caution": "Some of these results are doubtful; see the notes after them.", "structure": {"cell": {"a": 4.099, "b": 4.191, "c": 25.069}, "sites": [["Ca", "2a", 0, 0, 0], ["Ca", "4j", 0.5, 0, 0.146], ["Ir", "4i", 0, 0, 0.2494], ["Ir", "4j", 0.5, 0, 0.4006], ["Ge", "4i", 0, 0, 0.4493], ["Ge", "4j", 0.5, 0, 0.3033]], "relaxed_in": "r²SCAN", "starting_structure": "a calculated one from the Alexandria database"}, "values": {"sites": {"Ca1": {"Vzz_1e21_V_per_m2": 1.93, "asymmetry": 0.29, "isotope": "43Ca", "quadrupole_coupling_size_MHz": 1.9, "highest_NQR_line_MHz": 0.405}, "Ca2": {"Vzz_1e21_V_per_m2": -0.64, "asymmetry": 0.89, "isotope": "43Ca", "quadrupole_coupling_size_MHz": 0.631, "highest_NQR_line_MHz": 0.124}, "Ir1": {"Vzz_1e21_V_per_m2": 20.9, "asymmetry": 0.06, "Vzz_axis": "along c", "isotope": "191Ir", "quadrupole_coupling_size_MHz": 412, "highest_NQR_line_MHz": 206}, "Ir2": {"Vzz_1e21_V_per_m2": -25.2, "asymmetry": 0.79, "Vzz_axis": "along c (towards a neighbouring Ge)", "isotope": "191Ir", "quadrupole_coupling_size_MHz": 498, "highest_NQR_line_MHz": 274}, "Ge1": {"Vzz_1e21_V_per_m2": -10.3, "asymmetry": 0.51, "isotope": "73Ge", "quadrupole_coupling_size_MHz": 48.9, "highest_NQR_line_MHz": 7.97}, "Ge2": {"Vzz_1e21_V_per_m2": -6.52, "asymmetry": 0.09, "isotope": "73Ge", "quadrupole_coupling_size_MHz": 30.9, "highest_NQR_line_MHz": 5.14}}}, "ground_state": {"method": "r²SCAN", "program": "dft", "energy_above_hull_meV_per_atom": 44, "magnetic_order": "none"}, "notes_on_the_results": {"notes": ["By Löwdin's projections in the DFT code, Ir1's d orbitals hold 8.13 electrons, and dxy + dx²−y² − (dxz + dyz)/2 − dz² is −0.22, with z along the axis of Vzz; Ir2's d orbitals hold 8.24 electrons, and dxy + dx²−y² − (dxz + dyz)/2 − dz² is +0.14, with z along the axis of Vzz. These counts move charge from anions to cations, so they compare only between sites with like neighbours, and to about 0.03 electron. A positive imbalance makes Vzz more positive, but uneven p orbitals, which aren't counted, often outweigh it.", "The gradient at Ir1 and Ir2 is less sure than the known error says.", "At Ca1, Ca2, Ge1 and Ge2, a coarser mesh of k-points may change the gradient by up to a quarter, or by 0.04 × 10²¹ V/m² where it is small.", "Where the asymmetry is near 1, Vzz's sign and axis say little.", "The remaining notes are on the crystal's structure and ground state.", "The crystal lies 44 meV per atom above another structure of this formula, one from the Materials Project in space group I-43m."]}, "run_times": {"this_property": ["r²SCAN single point with electric field gradients (11 atoms, 960 k-points): 73 s on 4 vCPUs (Intel Xeon).", "r²SCAN single point with electric field gradients on a coarser k-mesh as a check (11 atoms, 400 k-points): 50 s on 4 vCPUs (Intel Xeon).", "r²SCAN single point (11 atoms, 392 k-points): 73 s on 4 vCPUs (Intel Xeon).", "Together these used 13 vCPU-minutes."]}}